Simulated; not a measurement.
{"formula": "MgZnTeSe", "space_group": "R3m", "property": "point defect", "of": {"defect": "N on Se's site"}, "method": {"name": "r²SCAN+rVV10 supercell at one k-point, searched from several starting structures in PBEsol, corrected for its size, and set against HSE06's band edges", "program": "VASP 6.6.1, with our DFT code for the band edges and the permittivity, and pydefect 0.10.1 for the correction", "known_error": "Twenty-four acceptors' levels were 0.26 eV from measured ones on average, and mostly too deep; formation energies were 0.5 eV off for Schottky and Frenkel pairs, nearly all in halides, and a like calculation of neutral oxygen vacancies was 0.8 eV off."}, "notes": ["Charges from +1 to −1 were calculated, in a supercell of 48 atoms whose images lie 11.3 Å apart. There, at one mean-value k-point, away from Γ, VASP relaxed ten defect structures with PBEsol, and then, with r²SCAN+rVV10, the best at each charge that the defect held. A relaxation stops, often at its first step in the second functional, once it is predicted to gain under 4 meV more in the first or 8 meV in the second, and that gain is counted. One that runs out of steps may have up to 50 meV left. The size correction (after Kumagai and Oba) uses a static permittivity of 8.4.", "The remaining notes are on the crystal's structure and ground state.", "The gap in r²SCAN+rVV10 is typically 20 to 30% too narrow, by our tests.", "With spin–orbit coupling a gap in r²SCAN+rVV10 is usually too narrow, so it needn't be nearer the real one than the gap without."], "caution": "Some of these results are doubtful; see the notes after them.", "values": {"host_band_gap_eV": 2.54, "stable_charges": [0, -1], "transition_levels": [{"charges": "0/-1", "above_valence_band_eV": 0.11, "below_conduction_band_eV": 2.43, "kind": "shallow acceptor"}], "formation_energy_with_fermi_level_at_valence_band_top_eV": {"0": 1.96, "-1": 2.07}, "formation_energy_with_fermi_level_in_mid_gap_eV": 0.8, "growth_for_these_energies": {"favours_the_defect": "most", "chemical_potentials_from_elements_at_0_K_eV": {"N": -1.03, "Se": -1.96}, "in_equilibrium_with": ["the phases into which the crystal would decompose, in its place", "N₂ gas at 1000 K and 1 bar", "elemental Zn", "solid MgSe from the Materials Project", "solid ZnTe from the Materials Project", "solid MgTe from the Materials Project"]}}, "structure": {"cell": {"a": 4.263, "c": 20.817}, "sites": [["Mg", "3a", 0, 0, 0], ["Zn", "3a", 0, 0, 0.4881], ["Te", "3a", 0, 0, 0.8654], ["Se", "3a", 0, 0, 0.37]], "relaxed_in": "r²SCAN+rVV10", "starting_structure": "a calculated one, made by putting other elements into a structure from the Materials Project or the Crystallography Open Database and relaxing it with the learned potential PET-OMat"}, "ground_state": {"method": "r²SCAN+rVV10", "program": "our DFT code", "energy_above_hull_meV_per_atom": 38, "magnetic_order": "none"}, "notes_on_the_results": {"notes": ["Aligned by the mean electrostatic potential, HSE06's valence-band top lies 0.27 eV below r²SCAN+rVV10's, and its conduction-band bottom 0.10 eV above r²SCAN+rVV10's, whose gap is 2.16 eV with the supercell's settings. These values leave out spin–orbit coupling, which narrows the ground state's gap by 0.25 eV. Unless it is said below, a deep level stays put while those edges move, so its depth changes by that edge's shift.", "The level (0/−1) is shallow: no deeper state of its hole was found by a search that began in PBEsol, and a hydrogen-like model with a calculated band mass of 0.55 free-electron masses binds it by roughly 0.11 eV.", "At a charge of −1, it has 1 Zn at 1.94 Å and 3 Mg at 2.04 Å, where Se had 1 Zn at 2.46 Å and 3 Mg at 2.58 Å.", "These energies put the crystal 38 meV per atom above its competing phases of other formulas, so it is taken as level with them, which narrows the chemical potentials' range or fixes them.", "With the Fermi level at the valence-band top, the formation energy is 3.63 eV at a charge of +1. By these runs that charge is never stable, and in a larger cell the defect may not keep it.", "N₂ is taken as no richer than at 1000 K and 1 bar, and all else is at 0 K. With the Fermi level less than 0.47 eV below the conduction-band bottom its energy is below zero, so it would form until it had pushed the Fermi level back.", "Only the nearest neighbours are listed, so longer bonds may be left out. HSE06 often makes so wide a gap too narrow, by a few tenths of an eV or, in the widest, by over 2 eV, so levels may lie further from one edge or both than is given, and one just inside the true gap may be missed. The edges' error also passes into the formation energies of charged states, and of those with a shallow or localised carrier."]}, "run_times": {"this_property": ["Our DFT code, r²SCAN single point, 2 runs (4 atoms): 8 s (108 k-points) and 24 s (392 k-points) on 4 vCPUs.", "Our DFT code, r²SCAN single point with band energies, 2 runs (4 atoms, 108 k-points): 4 s (bands at 3 k-points) and 12 s (bands at 68 k-points) on 4 vCPUs (Intel Xeon).", "Our DFT code, HSE06 single point (4 atoms, 108 k-points): 14 s on 16 vCPUs (AMD EPYC).", "Our DFT code, r²SCAN single point with band energies (4 atoms, 196 k-points, bands at 4 k-points): 7 s on 4 vCPUs (AMD EPYC).", "Our DFT code, r²SCAN DFPT Γ-point phonons, permittivity and Born charges with their ground state (4 atoms, 196 k-points, further k-points of its own for the field's response): 57 s on 4 vCPUs (AMD EPYC).", "pydefect, finite-size charge corrections, 9 runs: 2 to 3 s each on 4 vCPUs, summing to 21 s.", "Its runs, timed or not, include those on the perfect crystal, and any on an element, but not those behind its hull of competing phases."]}}